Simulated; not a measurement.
{"material": "amorphous Hf₆₉Sr₂₃Zr₈ oxynitride with 23% N", "family": "amorphous high-κ oxides", "design": {"base": "Hf", "second": "Sr", "second_percent": 23, "third": "Zr", "third_percent": 8, "fourth": null, "fourth_percent": 0, "nitrogen": 23}, "nominal_atomic_percent": {"Hf": 26.67, "N": 14.11, "O": 47.24, "Sr": 8.89, "Zr": 3.09}, "method": "One cell of this glass, which learned potentials quenched from the melt and DFT then relaxed. One cell's values scatter about the glass's. Springs kept the hot anions from pairing. So fast a quench leaves more disorder than a real glass has, and the composition may really crystallise or unmix. VASP then calculated the cells in r²SCAN+rVV10 at one k-point, without spin. A cell counts as relaxed if no force is over 0.15 eV/Å. A learned potential proposes how the ions follow a strain or a field, and directions in which it slides are pinned. That can leave one cell's modulus a fifth too high. The moduli are Voigt's averages, an upper bound. Neighbours are counted within 1.32 times the cation's usual distance to its three nearest anions, and their means are over the cations. The mean bond length averages each kind of bond's median. The formation energy is from the elements' crystals and molecules, whose runs had their own cutoff and k-meshes, with no correction. The electrons' responses are plain r²SCAN's. The spectrum is of independent electrons on a finer mesh, with the empty bands raised by HSE06's shift. Tauc's line is fitted where α is 30,000 to 200,000 per cm, and no gap is given where it ends well below the cells' lowest transitions. The index is at 633 nm, from ε∞ in a finite field, with that spectrum's dispersion.", "check_against_measurements": {"summary": "Against measurements on dense films and bulk glasses of oxides and oxynitrides, this method's mean error, and its root-mean-square error in a change, were: density 1% low and 5% (45 cases); Young's modulus 18% low and 21% (29 cases); index 1% high and 3% (34 cases); dielectric constant κ 3% low and 37% (76 cases); Tauc gap 13% low and 23% (31 cases, and 1 with no value). Over amorphous materials of all sorts, they were 1% high and 2% for 50 bond lengths, and 1% high and 13% for 53 coordination numbers. No formation energy or thermal conductivity was compared.", "properties": {"density": {"bar": "met", "least_change_taken_as_resolved": "12%"}, "Young's modulus": {"bar": "missed, with an error in a change of 21% (23% among films), against a bar of 11% and 64% for predicting no change", "least_change_taken_as_resolved": "26%"}, "refractive index": {"bar": "missed, with an error in a change of 4.1% among films, against a bar of 3.5% and 19% for predicting no change", "least_change_taken_as_resolved": "7%"}, "dielectric constant κ": {"bar": "missed, with an error in a change of 37% (45% among films), against a bar of 15% and 90% for predicting no change", "least_change_taken_as_resolved": "57%"}, "Tauc gap": {"bar": "missed, with an error in a change of 23%, against a bar of 9% and 39% for predicting no change", "least_change_taken_as_resolved": "26%"}, "mean bond length": {"bar": "missed, with an error in a change of 2.7% among films, against a bar of 2% and 22% for predicting no change", "least_change_taken_as_resolved": "4%"}, "mean coordination number": {"bar": "missed, with an error in a change of 13% (15% among films), against a bar of 10% and 69% for predicting no change", "least_change_taken_as_resolved": "17%"}}}, "atoms_in_the_cell": {"Hf": 27, "N": 14, "O": 47, "Sr": 8, "Zr": 3}, "density_g_per_cm3": 7.813, "youngs_modulus_gpa": 100.568, "mean_coordination": 5.947, "mean_bond_length_angstrom": 2.238, "formation_energy_ev_per_atom": -3.146, "bulk_modulus_gpa": 94.423, "shear_modulus_gpa": 38.022, "failures": [], "structure_from_the_learned_potential": {"cubic_cell_side_angstrom": 11.333, "positions_angstrom": {"Hf": [[10.675, 6.416, 4.74], [3.0, 1.671, 6.876], [8.528, 6.575, 8.19], [8.45, 0.737, 5.425], [7.946, 7.996, 4.963], [5.42, 2.398, 4.2], [8.378, 2.896, 8.257], [8.992, 10.254, 8.261], [6.695, 6.612, 11.14], [5.718, 10.436, 5.765], [0.543, 4.622, 1.977], [4.86, 7.186, 5.42], [9.613, 6.797, 1.532], [5.118, 8.559, 2.663], [0.389, 7.852, 7.352], [2.866, 3.154, 2.358], [2.876, 9.676, 7.714], [4.735, 0.642, 1.47], [8.103, 4.71, 5.483], [7.807, 9.788, 11.311], [7.974, 1.176, 1.906], [6.034, 8.714, 8.849], [3.833, 5.915, 0.965], [8.968, 4.161, 11.225], [9.902, 9.542, 3.048], [2.214, 4.788, 5.778], [2.664, 1.096, 10.212]], "N": [[5.943, 8.591, 10.952], [9.07, 6.626, 6.093], [1.845, 8.235, 8.635], [2.215, 4.679, 0.925], [6.028, 8.936, 4.433], [4.058, 10.069, 1.864], [5.611, 6.83, 1.73], [10.782, 9.78, 7.361], [0.83, 6.197, 6.103], [8.87, 7.551, 3.289], [7.883, 5.292, 1.314], [6.601, 6.257, 4.822], [10.582, 5.154, 0.47], [1.852, 4.184, 3.885]], "O": [[11.081, 8.519, 4.617], [6.67, 11.128, 1.043], [3.69, 2.231, 8.793], [7.912, 8.491, 7.775], [2.943, 7.711, 0.66], [8.692, 10.022, 4.679], [7.716, 4.77, 7.48], [10.823, 8.527, 1.494], [8.956, 0.955, 8.267], [10.425, 7.029, 8.726], [0.708, 2.594, 2.103], [7.169, 10.327, 9.461], [4.61, 4.351, 2.5], [10.339, 0.745, 5.868], [9.893, 3.545, 9.332], [3.215, 1.895, 0.749], [9.576, 10.128, 10.19], [8.918, 1.411, 3.61], [4.323, 9.729, 9.146], [1.951, 10.575, 11.024], [0.146, 10.762, 3.385], [6.333, 0.71, 4.674], [4.502, 0.176, 10.857], [1.946, 9.249, 5.973], [3.939, 5.701, 6.373], [6.374, 6.767, 8.884], [1.59, 0.777, 5.757], [9.84, 4.529, 4.477], [9.008, 2.234, 0.639], [1.65, 3.282, 7.008], [8.446, 7.872, 0.25], [8.214, 2.649, 6.188], [2.158, 0.161, 8.348], [3.766, 7.539, 3.772], [9.061, 10.712, 1.574], [4.917, 8.676, 6.894], [7.281, 10.88, 6.843], [8.181, 5.58, 10.016], [3.846, 1.574, 3.249], [0.05, 6.38, 2.815], [6.903, 3.736, 4.123], [4.265, 0.014, 6.731], [0.932, 2.015, 10.255], [4.343, 2.804, 5.85], [6.806, 2.848, 9.323], [6.167, 2.003, 2.196], [4.942, 5.477, 10.766]], "Sr": [[5.742, 0.792, 8.874], [11.25, 0.744, 0.826], [1.671, 8.502, 2.91], [5.233, 4.562, 8.458], [0.801, 4.452, 9.832], [0.01, 1.344, 8.071], [0.233, 8.738, 10.471], [11.328, 2.36, 4.394]], "Zr": [[0.335, 10.454, 5.519], [3.74, 9.461, 11.171], [6.48, 5.313, 2.788]]}}, "structure_relaxed_by_dft": {"cubic_cell_side_angstrom": 11.274, "positions_angstrom": {"Hf": [[10.656, 6.397, 4.76], [2.992, 1.71, 6.854], [8.523, 6.53, 8.174], [8.354, 0.74, 5.474], [7.828, 7.978, 4.864], [5.351, 2.491, 4.112], [8.306, 2.954, 8.203], [8.976, 10.217, 8.205], [6.607, 6.533, 11.094], [5.639, 10.38, 5.635], [0.5, 4.606, 2.008], [4.723, 7.133, 5.128], [9.554, 6.765, 1.485], [5.688, 8.873, 2.194], [0.474, 7.811, 7.357], [2.792, 3.1, 2.401], [2.962, 9.638, 7.614], [4.591, 0.567, 1.546], [8.054, 4.708, 5.427], [7.929, 9.713, 11.248], [7.933, 1.091, 1.991], [6.039, 8.696, 8.801], [3.716, 6.06, 1.223], [8.908, 4.092, 11.175], [9.875, 9.521, 3.025], [2.262, 4.781, 5.757], [2.695, 1.106, 10.152]], "N": [[5.935, 8.587, 10.995], [8.993, 6.64, 6.034], [1.957, 8.207, 8.61], [2.234, 4.663, 1.036], [5.861, 8.866, 4.271], [3.983, 9.868, 1.856], [5.616, 6.868, 1.778], [10.75, 9.688, 7.317], [0.851, 6.172, 6.101], [8.661, 7.655, 3.12], [7.848, 5.279, 1.27], [6.549, 6.204, 4.758], [10.533, 5.119, 0.438], [1.77, 4.112, 3.92]], "O": [[10.984, 8.489, 4.568], [6.655, 10.637, 1.496], [3.733, 2.252, 8.763], [7.938, 8.443, 7.878], [2.736, 7.674, 0.55], [8.558, 10.003, 4.597], [7.646, 4.784, 7.422], [10.769, 8.512, 1.483], [8.814, 0.973, 8.091], [10.452, 6.91, 8.691], [0.644, 2.587, 2.116], [7.19, 10.31, 9.481], [4.625, 4.165, 2.695], [10.264, 0.69, 5.867], [9.88, 3.477, 9.259], [3.041, 1.746, 0.839], [9.645, 10.135, 10.109], [8.882, 1.409, 3.64], [4.354, 9.738, 9.103], [1.953, 10.527, 10.936], [0.161, 10.763, 3.391], [6.3, 0.787, 4.671], [4.555, 0.207, 10.851], [1.979, 9.186, 5.898], [3.954, 5.74, 6.362], [6.313, 6.756, 8.911], [1.566, 0.819, 5.765], [9.796, 4.541, 4.42], [8.882, 2.175, 0.668], [1.666, 3.329, 7.066], [8.491, 7.801, 0.048], [8.218, 2.688, 6.143], [2.187, 0.179, 8.303], [3.534, 6.927, 3.568], [9.108, 10.712, 1.487], [4.886, 8.661, 6.803], [7.193, 10.706, 6.792], [8.103, 5.454, 9.923], [3.785, 1.488, 3.288], [11.227, 6.37, 2.799], [6.965, 3.673, 4.027], [4.246, 0.055, 6.672], [0.979, 2.051, 10.184], [4.284, 2.871, 5.782], [6.758, 2.866, 9.309], [6.089, 1.859, 2.094], [4.817, 5.524, 10.888]], "Sr": [[5.757, 0.797, 8.808], [11.241, 0.747, 0.809], [1.814, 8.527, 2.918], [5.119, 4.601, 8.505], [0.832, 4.485, 9.754], [0.0, 1.393, 8.06], [0.278, 8.624, 10.461], [11.188, 2.357, 4.407]], "Zr": [[0.349, 10.418, 5.495], [3.657, 9.368, 11.055], [6.442, 5.296, 2.778]]}}, "run_times": ["melt and quench on the learned potential PET-MAD-S 1.6 (with VASP's single points, to correct its pressure), 6 runs (98 to 101 atoms): 6,199 to 9,953 s each on 4 vCPUs (AMD EPYC).", "r²SCAN+rVV10 relaxation in VASP, 6 runs (98 to 101 atoms): 420 to 2,061 s each on 16 vCPUs (AMD EPYC).", "r²SCAN response to a field in VASP, 4 runs (98 to 101 atoms): 1,881 to 2,629 s each on 16 vCPUs (AMD EPYC).", "r²SCAN+rVV10 force constants in VASP, 4 runs (98 to 101 atoms): 672 to 1,160 s each on 16 vCPUs (AMD EPYC).", "r²SCAN+rVV10 elastic constants in VASP, 6 runs (98 to 101 atoms): 1,006 to 2,847 s each on 16 vCPUs (AMD EPYC).", "HSE06 levels in VASP, 4 runs (98 to 101 atoms): 297 to 370 s each on 16 vCPUs (AMD EPYC).", "r²SCAN optical spectrum in VASP, 4 runs (98 to 101 atoms): 567 to 1,088 s each on 16 vCPUs (AMD EPYC, Intel Xeon)."]}